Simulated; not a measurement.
{"property": "hyperfine couplings of a paramagnetic defect, as ESR and ENDOR would see them", "host": "monoclinic ZrO₂", "formula": "ZrO2", "defect": "F on a site of O next to Sc on a site of Zr", "symbol": "F_O–Sc_Zr", "charge": 1, "spin_S": "1/2", "lies_on": "site 2 of O's 2 kinds (3 Zr at a mean 2.09 Å in the crystal)", "method": "Every coupling is calculated by DFT, and not measured, in the plane-wave PAW program VASP 6.6.1 (a patched build), with the tensors as in Szász, Hornos, Marsman and Gali (Phys. Rev. B 88, 075202). Each is under its method's name: the screened hybrid HSE06; DD-PBE0, an unscreened hybrid with a share of 1/ε∞ = 0.206 of exact exchange (with ε∞ from r²SCAN in our DFT code); the meta-GGA r²SCAN; or the GGA PBEsol. With less exact exchange a trapped carrier tends to spread further. The cell has 144 sites, on r²SCAN's lattice from our DFT code, with the Γ point alone, a cutoff of 400 eV and the PAW files F, O, Sc_sv and Zr_sv_GW. The starting structure and the spin came from an earlier search over sites, shapes and spins, in r²SCAN and HSE06 in our DFT code. HSE06 relaxed it at that spin, aiming at forces under 0.05 eV/Å. Each method was then made self-consistent at that one structure and spin, from HSE06's orbitals. The contact term includes VASP's perturbative term for the core's polarisation at F, O and Sc, which VASP finds with a GGA's potential in every method. It leaves out the frozen core's polarisation at Zr. The calculation is scalar-relativistic, with no spin–orbit coupling, and so has no g shift and no orbital term. It has no vibrations either. Nuclear spins, moments and abundances are from EasySpin's table, after Stone (IAEA INDC(NDS)-0658 and 0650).", "lab_check": "For nuclei other than transition-metal guests' own, the method passed its check against 73 measured couplings of 45 centres: HSE06's median error in a coupling's size was 7%, with 65 within 30%. DD-PBE0's was 7%, r²SCAN's 10% and PBEsol's 19%. HSE06's median error in 16 measured quadrupole couplings' sizes was 8%, and 58 of 71 centres had the point group of their source's model. Signs weren't checked, and many of the measured values were read from abstracts or from others' tables. Another 8 measured centres have no finished calculation.", "known_error": "In tests in HSE06 on a few centres, the largest coupling of the atom with the most spin changed by up to 7% in a cell twice as large (5 centres, in SiC, AlN, Si₃N₄ and HfO₂), by up to 3% with a higher cutoff and finer grids (9 centres), and by under 1% when relaxed further (10). In the first two of those tests, weaker couplings changed by up to 11% and 6%. All of those were at the Γ point. For five more centres in smaller cells of InGaZnO₄, In₂O₃ and ZnO, three of them at a mean-value point, the higher cutoff and finer grids changed none by over 4%. In narrower gaps the spin reaches further, and the errors are larger: for Se⁺ in Si, in PBEsol, 512 sites on a mesh changed the nearest Si's coupling by about 20%, and a weaker one by over a factor of two. Each PAW file was tested on a few small radicals or free ions, against all-electron X2C in PySCF in the same functional, with the coupling's operator by our own code. Each isotope below has VASP's error in a for the worst test with s-like spin, and for the worst with pure p or d spin, whose a comes from polarisation alone, where there was such a test. Those errors are percentages of the all-electron HSE06 value, and a positive one lies on the side away from zero. With p or d spin, much of r²SCAN's and PBEsol's difference from HSE06 in a is this error in the core's treatment, so b and the atoms' spins compare the functionals more fairly. The field gradients weren't tested in that way. Quadrupole couplings of B, Zn, Ga, Ge and In may be somewhat off. Searching 61 defects again, with three times the random moves, found a lower state at 7 of their 183 stable charges (4%).", "definitions": "Couplings are for H = S·A·I, with the state's whole spin S, and include the sign of the isotope's magnetic moment. The isotropic part a is the contact term. The axial part b is half of the dipolar principal value of largest size, so an axial tensor has a + 2b along its axis and a − b across it. At g = 2, 28.0 MHz splits a line by 1 mT. Vzz is the electric field gradient's principal value of largest size, and η is |Vxx − Vyy|/|Vzz|. In the methods other than HSE06, b and Vzz are from the principal values whose axes lie nearest to HSE06's. An atom's spin is the net spin, in electrons, of all the space that is nearer to it than to any other atom, so a vacancy's is shared among its neighbours. The parts by angular momentum are those within its PAW sphere, which misses much of a diffuse orbital and can take in some of a neighbour's. Places are in Å from the defect's middle. They and the axes are in the Cartesian frame of the primitive cell below. A small v is a vacancy.", "notes": ["A small a of Zr is rough, and wasn't used in finding the point group. The couplings were calculated with VASP's fine grid doubled. "], "structure_in_HSE06": {"in_words": "One F lies on a 3-fold site of O, with 2 Zr at 2.18 to 2.29 Å, 1 Sc at 2.19 Å and 5 O at 2.54 to 2.79 Å. One Sc lies on a 7-fold site of Zr, with 6 O at 2.08 to 2.22 Å and 1 F at 2.19 Å. Those two atoms are 2.19 Å apart.", "atoms_as_element_x_y_z_spin": ["F -0.73 -0.72 0.39 0.01", "Sc 0.73 0.72 -0.39 -0.01", "O 2.16 -0.45 -1.34 0.00", "O 1.66 2.25 -1.56 0.01", "O 1.26 2.18 1.08 0.00", "O -1.09 1.85 -0.63 0.85", "O -0.24 -0.02 -2.18 0.01", "Zr -2.47 -1.98 0.08 0.00", "O 1.61 -0.40 1.31 0.00", "Zr 0.14 -1.51 2.36 0.00", "O -1.60 -2.58 1.94 0.00", "O -1.09 -0.01 3.02 0.00", "O -3.03 -0.43 -1.29 0.01", "O -1.18 -3.37 -0.65 0.00", "O -3.48 -0.38 1.32 0.00"]}, "spin_on_all_atoms_by_element": {"HSE06": {"F": 0.01, "O": 1.03, "Sc": -0.01, "Zr": -0.03}, "DD-PBE0": {"F": 0.01, "O": 1.03, "Sc": -0.01, "Zr": -0.04}, "r²SCAN": {"F": 0.01, "O": 1.05, "Sc": -0.01, "Zr": -0.04}, "PBEsol": {"F": 0.01, "O": 1.05, "Sc": -0.01, "Zr": -0.05}}, "isotopes": {"¹⁹F": {"I": "1/2", "γ/2π_MHz/T": 40.078, "natural_abundance_percent": 100.0, "tests_on_radicals": {"with s-like spin": {"all_electron_a_in_HSE06_MHz": 999, "VASP's_error_percent": {"HSE06": -1, "r²SCAN": 7, "PBEsol": 0}}, "with pure p spin": {"all_electron_a_in_HSE06_MHz": 153, "VASP's_error_percent": {"HSE06": 32, "r²SCAN": 205, "PBEsol": 59}}, "VASP's_error_in_b_in_HSE06_percent": 1}}, "⁴⁵Sc": {"I": "7/2", "γ/2π_MHz/T": 10.359, "Q_barn": -0.22, "natural_abundance_percent": 100.0, "tests_on_radicals": {"with pure d spin": {"all_electron_a_in_HSE06_MHz": -230, "VASP's_error_percent": {"HSE06": 3, "r²SCAN": -24, "PBEsol": 4}}, "with s-like spin": {"all_electron_a_in_HSE06_MHz": 1569, "VASP's_error_percent": {"HSE06": -4, "r²SCAN": 1, "PBEsol": -4}}, "VASP's_error_in_b_in_HSE06_percent": 13}}, "¹⁷O": {"I": "5/2", "γ/2π_MHz/T": -5.774, "Q_barn": -0.0256, "natural_abundance_percent": 0.038, "tests_on_radicals": {"with s-like spin": {"all_electron_a_in_HSE06_MHz": -275, "VASP's_error_percent": {"HSE06": 3, "r²SCAN": 15, "PBEsol": 6}}, "with pure p spin": {"all_electron_a_in_HSE06_MHz": -58.8, "VASP's_error_percent": {"HSE06": 5, "r²SCAN": 69, "PBEsol": 19}}, "VASP's_error_in_b_in_HSE06_percent": 2}}, "⁹¹Zr": {"I": "5/2", "γ/2π_MHz/T": -3.975, "Q_barn": -0.176, "natural_abundance_percent": 11.22, "tests_on_radicals": {"with pure d spin": {"all_electron_a_in_HSE06_MHz": 241, "VASP's_error_percent": {"HSE06": 16, "r²SCAN": 58}}, "with s-like spin": {"all_electron_a_in_HSE06_MHz": -255, "VASP's_error_percent": {"HSE06": -12, "r²SCAN": -9, "PBEsol": -10}}, "VASP's_error_in_b_in_HSE06_percent": 0}}}, "about_the_shells": "No symmetry was imposed on the runs. The approximate point group has those of the crystal's operations that keep the nearby atoms within 0.07 Å (0.2 Å in a flexible network, if its bonds match), and the main spins and their couplings within 15%, in HSE06 or on a mesh if one was run. Spins and tensors are averaged over it, since the supercell and its k-point often have less symmetry than the defect. Where they split like nuclei by more than that, the group found is too low. A shell is the nuclei of one element that lie about as far from the defect's middle and whose principal values match within about 5% of the largest, by symmetry or by chance. Its values are their mean, and its place, neighbours and axis are those of one of them. Only the defect's own atoms, those with the most spin and the most strongly coupled are given, and none that lies nearly as close to the defect's image in the next cell. The values are for one frozen structure, whose spin can be gathered on fewer atoms than ESR finds. A real centre that hops or tunnels between like distortions shows their average, and one on another of the host's sites may differ.", "approximate_point_group": "C1", "shells": [{"nucleus": "¹⁹F", "count": 1, "role": "the defect's own", "place_Å": "-0.73 -0.72 0.39", "from_the_nearest_atom_with_the_most_spin_Å": 2.79, "neighbours": "2 Zr at 2.18 to 2.29 Å and 1 Sc at 2.19 Å", "spin_on_each_atom": {"HSE06": 0.007, "DD-PBE0": 0.007, "r²SCAN": 0.007, "PBEsol": 0.007}, "spin_in_its_sphere_in_HSE06": {"p": 0.006}, "isotropic_a_MHz": {"HSE06": 13.8, "DD-PBE0": 12.4, "r²SCAN": 12.8, "PBEsol": 4.09}, "core's_part_of_a_in_HSE06_MHz": -8.62, "axial_b_MHz": {"HSE06": 14.8, "DD-PBE0": 15.0, "r²SCAN": 15.6, "PBEsol": 13.6}, "principal_values_in_HSE06_MHz": [43.4, -1.25, -0.69], "axis_of_b_in_HSE06": "-0.21 0.97 -0.14"}, {"nucleus": "⁴⁵Sc", "count": 1, "role": "the defect's own", "place_Å": "0.73 0.72 -0.39", "from_the_nearest_atom_with_the_most_spin_Å": 2.16, "neighbours": "6 O at 2.08 to 2.22 Å and 1 F at 2.19 Å", "spin_on_each_atom": {"HSE06": -0.006, "DD-PBE0": -0.006, "r²SCAN": -0.008, "PBEsol": -0.005}, "spin_in_its_sphere_in_HSE06": {"s": -0.001, "p": -0.002, "d": -0.007}, "isotropic_a_MHz": {"HSE06": -12.0, "DD-PBE0": -11.3, "r²SCAN": -12.8, "PBEsol": -7.11}, "core's_part_of_a_in_HSE06_MHz": 1.02, "axial_b_MHz": {"HSE06": -0.29, "DD-PBE0": -0.28, "r²SCAN": -0.21, "PBEsol": -0.2}, "principal_values_in_HSE06_MHz": [-12.6, -11.9, -11.5], "axis_of_b_in_HSE06": "0.06 0.90 0.44", "quadrupole_coupling_eQVzz/h_MHz": {"HSE06": -16.1, "DD-PBE0": -16.1, "r²SCAN": -16.4, "PBEsol": -16.7}, "η_in_HSE06": 0.53}, {"nucleus": "¹⁷O", "count": 1, "role": "the one with the most spin in HSE06", "place_Å": "-1.09 1.85 -0.63", "neighbours": "1 Sc at 2.16 Å and 2 Zr at 2.19 to 2.26 Å", "spin_on_each_atom": {"HSE06": 0.846, "DD-PBE0": 0.818, "r²SCAN": 0.718, "PBEsol": 0.509}, "spin_in_its_sphere_in_HSE06": {"s": 0.012, "p": 0.668}, "isotropic_a_MHz": {"HSE06": -43.0, "DD-PBE0": -39.3, "r²SCAN": -81.7, "PBEsol": -17.2}, "core's_part_of_a_in_HSE06_MHz": 105, "axial_b_MHz": {"HSE06": -123, "DD-PBE0": -120, "r²SCAN": -106, "PBEsol": -73.0}, "principal_values_in_HSE06_MHz": [-290, 80.9, 80.1], "axis_of_b_in_HSE06": "0.50 0.67 -0.54", "quadrupole_coupling_eQVzz/h_MHz": {"HSE06": -15.0, "DD-PBE0": -14.5, "r²SCAN": -12.6, "PBEsol": -8.21}, "η_in_HSE06": 0.11}, {"nucleus": "¹⁷O", "count": 1, "place_Å": "-0.75 2.61 -3.19", "from_the_nearest_atom_with_the_most_spin_Å": 2.69, "neighbours": "3 Zr at 2.04 to 2.22 Å", "spin_on_each_atom": {"HSE06": 0.063, "DD-PBE0": 0.07, "r²SCAN": 0.086, "PBEsol": 0.092}, "spin_in_its_sphere_in_HSE06": {"s": 0.002, "p": 0.058}, "isotropic_a_MHz": {"HSE06": -11.7, "DD-PBE0": -11.2, "r²SCAN": -15.5, "PBEsol": -7.24}, "core's_part_of_a_in_HSE06_MHz": 9.31, "axial_b_MHz": {"HSE06": -11.0, "DD-PBE0": -12.1, "r²SCAN": -14.3, "PBEsol": -14.3}, "principal_values_in_HSE06_MHz": [-33.7, -0.93, -0.44], "axis_of_b_in_HSE06": "-0.16 0.09 0.98", "quadrupole_coupling_eQVzz/h_MHz": {"HSE06": -1.59, "DD-PBE0": -1.69, "r²SCAN": -1.83, "PBEsol": -1.69}, "η_in_HSE06": 0.72}, {"nucleus": "¹⁷O", "count": 1, "place_Å": "-0.67 4.37 0.37", "from_the_nearest_atom_with_the_most_spin_Å": 2.74, "neighbours": "3 Zr at 2.05 to 2.17 Å", "spin_on_each_atom": {"HSE06": 0.039, "DD-PBE0": 0.045, "r²SCAN": 0.061, "PBEsol": 0.072}, "spin_in_its_sphere_in_HSE06": {"s": 0.001, "p": 0.036}, "isotropic_a_MHz": {"HSE06": -6.02, "DD-PBE0": -5.95, "r²SCAN": -9.54, "PBEsol": -4.67}, "core's_part_of_a_in_HSE06_MHz": 5.83, "axial_b_MHz": {"HSE06": -6.97, "DD-PBE0": -7.9, "r²SCAN": -10.2, "PBEsol": -11.3}, "principal_values_in_HSE06_MHz": [-20.0, 1.05, 0.86], "axis_of_b_in_HSE06": "-0.23 0.80 0.55", "quadrupole_coupling_eQVzz/h_MHz": {"HSE06": 0.73, "DD-PBE0": 0.78, "r²SCAN": 0.94, "PBEsol": 0.98}, "η_in_HSE06": 0.48}, {"nucleus": "¹⁷O", "count": 1, "place_Å": "-1.61 2.58 1.94", "from_the_nearest_atom_with_the_most_spin_Å": 2.72, "neighbours": "3 Zr at 2.06 to 2.15 Å", "spin_on_each_atom": {"HSE06": 0.037, "DD-PBE0": 0.043, "r²SCAN": 0.063, "PBEsol": 0.077}, "spin_in_its_sphere_in_HSE06": {"s": 0.001, "p": 0.034}, "isotropic_a_MHz": {"HSE06": -4.71, "DD-PBE0": -4.7, "r²SCAN": -8.75, "PBEsol": -3.68}, "core's_part_of_a_in_HSE06_MHz": 5.54, "axial_b_MHz": {"HSE06": -6.64, "DD-PBE0": -7.66, "r²SCAN": -10.5, "PBEsol": -12.0}, "principal_values_in_HSE06_MHz": [-18.0, 2.12, 1.75], "axis_of_b_in_HSE06": "-0.29 0.64 0.71", "quadrupole_coupling_eQVzz/h_MHz": {"HSE06": 0.72, "DD-PBE0": 0.78, "r²SCAN": 1.0, "PBEsol": 1.08}, "η_in_HSE06": 0.84}, {"nucleus": "⁹¹Zr", "count": 1, "place_Å": "-2.46 3.39 0.14", "from_the_nearest_atom_with_the_most_spin_Å": 2.19, "neighbours": "7 O at 2.05 to 2.24 Å", "spin_on_each_atom": {"HSE06": -0.013, "DD-PBE0": -0.014, "r²SCAN": -0.016, "PBEsol": -0.012}, "spin_in_its_sphere_in_HSE06": {"s": -0.003, "p": -0.001, "d": -0.01}, "isotropic_a_MHz": {"HSE06": 10.5, "DD-PBE0": 9.79, "r²SCAN": 9.48, "PBEsol": 7.24}, "axial_b_MHz": {"HSE06": 0.64, "DD-PBE0": 0.58, "r²SCAN": 0.49, "PBEsol": 0.29}, "principal_values_in_HSE06_MHz": [11.7, 10.1, 9.57], "axis_of_b_in_HSE06": "0.66 -0.60 -0.44", "quadrupole_coupling_eQVzz/h_MHz": {"HSE06": -26.2, "DD-PBE0": -25.6, "r²SCAN": -23.3, "PBEsol": -20.6}, "η_in_HSE06": 0.13}, {"nucleus": "⁹¹Zr", "count": 1, "place_Å": "-1.94 1.07 -2.57", "from_the_nearest_atom_with_the_most_spin_Å": 2.26, "neighbours": "7 O at 2.04 to 2.26 Å", "spin_on_each_atom": {"HSE06": -0.013, "DD-PBE0": -0.013, "r²SCAN": -0.014, "PBEsol": -0.011}, "spin_in_its_sphere_in_HSE06": {"s": -0.002, "p": -0.001, "d": -0.01}, "isotropic_a_MHz": {"HSE06": 8.45, "DD-PBE0": 7.91, "r²SCAN": 8.05, "PBEsol": 5.87}, "axial_b_MHz": {"HSE06": 0.5, "DD-PBE0": 0.47, "r²SCAN": 0.47, "PBEsol": 0.27}, "principal_values_in_HSE06_MHz": [9.45, 8.32, 7.59], "axis_of_b_in_HSE06": "0.39 0.57 0.72", "quadrupole_coupling_eQVzz/h_MHz": {"HSE06": -36.3, "DD-PBE0": -36.1, "r²SCAN": -35.6, "PBEsol": -35.5}, "η_in_HSE06": 0.49}], "agreement_between_methods": {"about": "Each is against HSE06. The overlap is 1 − Σ|s − s′|/Σ(|s| + |s′|) over all atoms, and is 1 where their spins are the same. The counts and the mean are over the shells above that have a principal value of 5 MHz or more in HSE06, and the mean is of the changes' sizes, in the principal value whose axis lies nearest to that of HSE06's largest. DD-PBE0 has nearly HSE06's share of exact exchange in this host, so their agreement is little test.", "DD-PBE0": {"overlap_of_the_atoms'_spins": 0.97, "shells_with_the_same_sign_of_a": "8 of 8", "same_strongest_shell": true, "mean_change_in_the_largest_principal_value_percent": 6}, "r²SCAN": {"overlap_of_the_atoms'_spins": 0.87, "shells_with_the_same_sign_of_a": "8 of 8", "same_strongest_shell": true, "mean_change_in_the_largest_principal_value_percent": 21}, "PBEsol": {"overlap_of_the_atoms'_spins": 0.67, "shells_with_the_same_sign_of_a": "8 of 8", "same_strongest_shell": true, "mean_change_in_the_largest_principal_value_percent": 34}}, "host_crystal": {"space_group": "P2_1/c", "primitive_cell_Å": ["5.1534 0.0000 -0.0098", "0.0000 5.2249 0.0000", "-0.8617 0.0000 5.2606"], "supercell_matrix": [[-1, -2, -1], [1, -2, 1], [-2, 1, 1]], "nearest_image_Å": 12.5}, "run_times": ["a rough start in PBEsol or PBEsol+U, an HSE06 relaxation, and the couplings in HSE06 and then in the three other methods, in VASP (144 atoms): 10,295 s on 16 vCPUs (AMD EPYC)."]}